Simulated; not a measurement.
{"formula": "PbBiVO5", "space_group": "C2/m", "property": "effective masses", "method": {"name": "r²SCAN without spin–orbit coupling or phonons, as the bare bands' conductivity masses, averaged over each edge's carriers at 300 K", "program": "The DFT code and BoltzTraP2 26.3.1", "known_error": "Without spin–orbit coupling, masses in compounds of Tl, Pb, Bi, Po or At can be far off, and in our tests on two lead chalcogenides were about four times the measured ones or more."}, "notes": ["A carrier's mass is the harmonic mean over directions.", "The distance to the next band is the least at one k-point, among the states within 0.1 eV of the edge.", "Spin–orbit coupling on its heavy atoms can change the masses markedly.", "Coordinates of k are in the reciprocal axes of the conventional cell.", "The remaining notes are on the crystal's structure and ground state.", "A real form can lie above another if it is made at high pressure or temperature. DFT can also misrank two forms, as r²SCAN puts rutile above anatase, and hcp Co above bcc.", "With spin–orbit coupling a gap in r²SCAN is usually too narrow, so it needn't be nearer the real one than the gap without."], "caution": "The crystal's structure or ground state is in some doubt; see the notes after the results.", "values": {"electron_mass_mₑ": 1.3, "electron_masses_by_direction_mₑ": {"at 10° from a": 1.1, "at 10° from the normal to the ab plane": 1.4, "along b": 1.5}, "electron_density_of_states_mass_mₑ": 1.3, "effective_density_of_conduction_states_at_300_K_per_cm3": 3.6e+19, "conduction_bottom_at": "Γ", "distance_to_the_next_conduction_band_eV": 0.43, "hole_mass_mₑ": 1.6, "hole_masses_by_direction_mₑ": {"at 16° from the normal to the bc plane": 0.75, "at 16° from c": 2.5, "along b": 5.7}, "hole_density_of_states_mass_mₑ": 2.2, "effective_density_of_valence_states_at_300_K_per_cm3": 8.1e+19, "valence_top_at": "zone-boundary point k = (1, 0, −0.5)", "distance_to_the_next_valence_band_eV": 0.25}, "structure": {"cell": {"a": 13.316, "b": 5.561, "c": 7.119, "beta": 112.45}, "sites": [["Pb", "4i", 0.1586, 0, 0.1203], ["Bi", "4i", 0.4877, 0, 0.7473], ["V", "4i", 0.1638, 0, 0.6534], ["O", "4g", 0, 0.2645, 0], ["O", "4i", 0.092, 0, 0.3977], ["O", "4i", 0.3003, 0, 0.7069], ["O", "8j", 0.1367, 0.2484, 0.7708]], "relaxed_in": "r²SCAN", "starting_structure": "a calculated one from the Materials Project"}, "ground_state": {"method": "r²SCAN", "program": "dft", "energy_above_hull_meV_per_atom": 9, "magnetic_order": "none"}, "notes_on_the_results": {"notes": ["The remaining notes are on the crystal's structure and ground state.", "The crystal lies 9 meV per atom above another structure of this formula, one from the Materials Project in space group P-1.", "Without spin–orbit coupling, a wide gap in r²SCAN of an oxide of Bi is typically within about 10% of the measured edge of absorption."]}, "run_times": {"this_property": ["r²SCAN single point with band energies, 5 runs (16 atoms, 48 k-points): from 8 s (bands at 72 k-points) to 18 s (bands at 320 k-points) on 16 vCPUs, summing to 71 s.", "BoltzTraP2, band interpolation and Boltzmann transport (16 atoms, 4 bands, 579 irreducible k-points): 5 s on 4 vCPUs (AMD EPYC).", "Together these used 19 vCPU-minutes."]}}